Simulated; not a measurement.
{"formula": "BaMnMoO6", "space_group": "P312", "property": "Bader charges", "method": {"name": "r²SCAN+U (U = 1.7 eV on Mn and 2.7 eV on Mo), with Bader's analysis of the density", "program": "our DFT code", "known_error": "In our tests on over 100 crystals, our DFT code's and VASP's mean charges of an element differed by 0.01 e in the median, and by about 0.3 e at most, in perchlorates, where our DFT code's match a calculation with all the electrons."}, "notes": ["A Bader charge is not an oxidation state: in a salt it's usually smaller, and in an alloy it also counts how the atoms share the space.", "Our own script averages the atoms' charges, and gives any maximum of the density on a bond between two like atoms of a non-metal or metalloid to those atoms.", "The remaining notes are on the crystal's structure and ground state.", "In our tests on oxides, the gap in r²SCAN with a U missed measured ones by 0.5 eV on average, and was about as often too wide as too narrow.", "r²SCAN+U can choose the wrong magnetic order, or give one to a crystal that really has none."], "caution": "The crystal's structure or ground state is in some doubt; see the notes after the results.", "values": {"mean_charges_e": {"Ba": 1.72, "Mn": 2.01, "Mo": 2.91, "O": -1.11}, "mean_basin_volumes_Å3": {"Ba": 25.4, "Mn": 6.7, "Mo": 8.5, "O": 14.8}}, "structure": {"cell": {"a": 5.116, "c": 5.709}, "sites": [["Ba", "1a", 0, 0, 0], ["Mn", "1d", "1/3", "2/3", 0.5], ["Mo", "1f", "2/3", "1/3", 0.5], ["O", "6l", 0.002, 0.3957, 0.311]], "relaxed_in": "r²SCAN+U (U = 1.7 eV on Mn and 2.7 eV on Mo)", "starting_structure": "a calculated one from the Alexandria database"}, "ground_state": {"method": "r²SCAN+U", "program": "our DFT code", "energy_above_hull_meV_per_atom": 80, "magnetic_order": "ferromagnetic", "kind_of_order_is_decided_in_this_method": false}, "notes_on_the_results": {"notes": ["The remaining notes are on the crystal's structure and ground state.", "The magnetic order is undecided, since the lowest states are too close to rank with confidence.", "The gap depends on the order: in r²SCAN+U and on the same k-points, another state, with opposed spins and no net moment, has a gap that is 0.08 eV wider."]}, "run_times": {"this_property": ["Our DFT code, r²SCAN+U single point with Bader charges (9 atoms, 8×8×8 k-mesh, spin-polarised): 64 s on 4 vCPUs (AMD EPYC)."]}}